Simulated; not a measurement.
{"material": "bilayer AgCSO₃F₃", "family": "bilayers of layered halides, oxides and other crystals", "design": {"layer": "AgCSO3F3"}, "joint": "bilayer AgCSO₃F₃", "method": "Two layers in vacuum, at 0 K, with their atoms and lattice relaxed in r²SCAN+rVV10 (PAW, 500 eV, and 700 eV for the lattice). They are also pressed up to 1.2 Å closer and relaxed again, and the lower minimum is kept. Stiffnesses are those between the layers' centres of mass, with each plane of atoms free to move as a whole, and that for shear is the mean of two directions. The parted layers keep the joint's lattice. Where a crystal has two unlike gaps that alternate, only one is calculated. Band gaps are found on a k-mesh, where any spin–orbit shift is r²SCAN's, and any shift to HSE06 is interpolated from a mesh that may be coarser. Energies and forces have no spin–orbit coupling or dipole correction. No other stacking, magnetic order or charge-density wave is sought.", "check_against_measurements": {"summary": "The gap was compared with those of 43 bulk crystals (Crystallography Open Database), 36 of them with halogens outermost. On the 40 that gave a value it was 0.02 Å too wide on average, and 0.11 Å off in a change between two of them, against 1.0 Å for predicting none. Only three had gaps under 2 Å, which came out about 0.16 Å too narrow, and without them the error is 0.09 Å against 0.46. All but one had at most 8 atoms in a layer's cell, as only half of the list does. The comparison leaves out hydroxides, which are unchecked, and five layers with pnictogens outermost that had been compared earlier, one of which was 1.1 Å wider than its bulk crystal. The stiffnesses were compared with 13 crystals' each, nearly all from a bulk crystal's elastic constants or vibrations, which needn't be a bilayer's. A change in the shear stiffness was off by a factor of 2.3, against 2.7 for predicting none, and one in the normal stiffness by a factor of 2.6, which is no better than predicting none. Without that same pnictogen the factors are 1.5 and 1.9. The work of separation is unchecked.", "properties": {"gap between the layers": {"bar": "met", "least_change_taken_as_resolved": "0.35 Å"}}, "failed": {"normal stiffness": "an error in a change of 0.96 in the logarithm, against a bar of 0.25 and 0.88 for predicting no change"}}, "start": "The layers began as they lie in a measured crystal, of space group 148 (the Crystallography Open Database's entry 7017956; Grochala et al., Dalton Transactions, 2011). Their gap began at 2.63 Å. Once relaxed, they were pressed 1.2 Å closer and relaxed again, which led to the same energy, within 0.002 J/m².", "spins": "The calculation has no spin polarisation, since parallel spins didn't lower the energy of one layer, as it began, by over 5 meV a cell.", "k_mesh": [12, 12], "values": {"normal_stiffness_GPa_per_nm": 39.9, "breathing_mode_per_cm": 24.5, "breathing_mode_share_of_rigid_motion": 0.99, "shear_stiffness_GPa_per_nm": 11.8, "shear_modes_per_cm": [13.2, 13.3], "gap_between_outermost_nuclei_angstrom": 2.363, "nearest_atoms": "F–F", "nearest_distance_angstrom": 2.93, "work_of_separation_J_per_m2": 0.147, "rigid_pull_angstrom_and_J_per_m2": [[-0.361, 0.0498], [-0.181, 0.0099], [-0.001, 0.0], [0.179, 0.0061], [0.359, 0.0195], [0.539, 0.0353], [0.719, 0.0507], [0.899, 0.0645], [1.079, 0.0763]], "one_layer_as_it_lies_in_the_joint": {"method": "HSE06 plus r²SCAN's spin–orbit shift", "band_gap_eV": 4.73}, "bilayer": {"method": "HSE06 plus r²SCAN's spin–orbit shift", "band_gap_eV": 4.73}}, "structure_before_relaxing": {"lattice_angstrom": [[5.312, 0.0, 0.0], [-2.656, 4.6003, 0.0], [0.0, 0.0, 34.56]], "symbols": ["Ag", "Ag", "O", "O", "O", "O", "S", "S", "O", "O", "C", "C", "F", "F", "F", "F", "F", "F", "Ag", "Ag", "O", "O", "O", "O", "S", "S", "O", "O", "C", "C", "F", "F", "F", "F", "F", "F"], "positions_angstrom": [[0.0, 0.0, 11.799], [2.656, 1.533, 11.875], [-0.716, 1.868, 10.325], [1.396, 3.046, 10.325], [-1.396, 3.088, 13.349], [0.68, 1.847, 13.349], [0.0, 3.067, 9.972], [0.0, 3.067, 13.702], [-0.68, 4.286, 10.325], [0.716, 4.266, 13.349], [0.0, 3.067, 8.123], [0.0, 3.067, 15.55], [0.659, 4.1, 7.708], [0.565, 1.98, 7.708], [-1.224, 3.121, 7.708], [-0.659, 2.034, 15.965], [1.224, 3.013, 15.965], [-0.565, 4.154, 15.965], [2.656, 1.533, 22.685], [0.0, 3.067, 22.761], [1.94, 3.401, 21.211], [-1.26, 4.58, 21.211], [3.916, 0.021, 24.235], [3.336, 3.381, 24.235], [0.0, 0.0, 20.858], [0.0, 0.0, 24.588], [-0.68, 1.22, 21.211], [0.716, 1.199, 24.235], [0.0, 0.0, 19.01], [0.0, 0.0, 26.437], [0.659, 1.033, 18.595], [3.221, 3.513, 18.595], [4.088, 0.054, 18.595], [1.997, 3.567, 26.852], [-1.432, 4.546, 26.852], [-0.565, 1.087, 26.852]], "layer": [0, 0, 0, 0, 0, 0, 0, 0, 0, 0, 0, 0, 0, 0, 0, 0, 0, 0, 1, 1, 1, 1, 1, 1, 1, 1, 1, 1, 1, 1, 1, 1, 1, 1, 1, 1]}, "structure": {"lattice_angstrom": [[5.1489, 0.0, 0.0], [-2.5745, 4.4591, 0.0], [0.0, 0.0, 34.56]], "symbols": ["Ag", "Ag", "O", "O", "O", "O", "S", "S", "O", "O", "C", "C", "F", "F", "F", "F", "F", "F", "Ag", "Ag", "O", "O", "O", "O", "S", "S", "O", "O", "C", "C", "F", "F", "F", "F", "F", "F"], "positions_angstrom": [[0.0, 0.0, 11.83], [2.574, 1.486, 11.881], [-0.721, 1.755, 10.263], [1.415, 2.957, 10.263], [-1.415, 2.994, 13.448], [0.689, 1.737, 13.448], [0.0, 2.973, 9.9], [0.0, 2.973, 13.81], [-0.694, 4.206, 10.263], [0.726, 4.187, 13.448], [0.0, 2.973, 8.052], [0.0, 2.973, 15.659], [0.652, 4.043, 7.609], [0.601, 1.873, 7.609], [-1.252, 3.002, 7.609], [-0.729, 1.953, 16.099], [1.248, 2.851, 16.099], [-0.519, 4.114, 16.099], [2.574, 1.486, 22.68], [0.0, 2.973, 22.731], [1.849, 3.245, 21.113], [-1.16, 4.438, 21.113], [3.734, 0.016, 24.298], [3.268, 3.226, 24.298], [0.0, 0.0, 20.751], [0.0, 0.0, 24.661], [-0.689, 1.236, 21.113], [0.721, 1.217, 24.298], [0.0, 0.0, 18.902], [0.0, 0.0, 26.509], [0.729, 1.02, 18.462], [3.093, 3.318, 18.462], [3.901, 0.121, 18.462], [1.923, 3.389, 26.952], [-1.322, 4.43, 26.952], [-0.601, 1.099, 26.952]], "layer": [0, 0, 0, 0, 0, 0, 0, 0, 0, 0, 0, 0, 0, 0, 0, 0, 0, 0, 1, 1, 1, 1, 1, 1, 1, 1, 1, 1, 1, 1, 1, 1, 1, 1, 1, 1]}, "run_times": ["r²SCAN+rVV10 single points, 2 runs (18 atoms): 7 to 15 s each on 16 vCPUs (AMD EPYC).", "r²SCAN+rVV10 relaxation of the lattice in the DFT code, 2 runs (36 atoms): 567 to 879 s each on 16 vCPUs (AMD EPYC, Intel Xeon).", "r²SCAN+rVV10 relaxation, 3 runs (18 to 36 atoms): 188 to 526 s each on 16 vCPUs (AMD EPYC, Intel Xeon).", "r²SCAN+rVV10 single points, 27 runs (36 atoms): 35 to 897 s each on 16 vCPUs (AMD EPYC, Intel Xeon).", "r²SCAN+rVV10 band edges, 4 runs (18 to 36 atoms): 14 to 24 s each on 16 vCPUs (AMD EPYC, Intel Xeon).", "r²SCAN spin–orbit band edges, 2 runs (18 to 36 atoms): 32 to 197 s each on 60 vCPUs (AMD EPYC).", "HSE06 band edges, 2 runs (18 to 36 atoms): 128 to 307 s each on 16 vCPUs (AMD EPYC, Intel Xeon)."]}